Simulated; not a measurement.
{"formula": "NaLa2IrO6", "space_group": "P2_1/c", "property": "lattice thermal conductivity", "of": {"temperature_K": 600}, "method": {"name": "the phonons' Boltzmann equation with three-phonon, four-phonon and isotope scattering but none by spins, and wave-like tunnelling between branches, on forces from r²SCAN", "program": "The DFT code, phono3py 4.13 and FourPhonon 1.3, with our own scripts for the force constants", "known_error": "In our test of r²SCAN near 300 K on 7 crystals with such strongly damped phonons, it was typically a factor of 1.4 from the measured value, and mostly too low. None of those was a metal or a magnet, or held hydrogen."}, "notes": ["The conductivity is a mean over directions, for the perfect lattice as it is at 0 K, whether or not that survives to this temperature.", "The force constants were fitted to the forces in 36 randomly displaced supercells, with Born charges found by perturbation theory with PBEsol+U, on the crystal as relaxed in that, with a U of 2.5 eV on Ir.", "The strongest bonds set the cubic forces' share, which says little of a loosely held atom.", "The carriers' medians are weighted by the heat that each mode carries, and that of the free path needn't be the product of the other two. These medians follow whichever modes still carry the heat, so more scattering can raise them.", "Branches are counted from the lowest at each wavevector.", "The phonons' mesh has 315 wavevectors, and a listed mode's share of the heat is that of all its equivalent wavevectors together. The modes nearest Γ also stand for the longer waves that the mesh misses, so their shares, and those of the lowest frequencies, depend on the mesh.", "Tunnelling between branches is in the conductivity, and is left out of the shares of the heat and of the medians.", "The heat capacity and the diffusivity too are the vibrations' alone.", "Wavevectors q are in the reciprocal axes of the conventional cell.", "The values leave out spin–orbit coupling.", "The remaining notes are on the crystal's structure and ground state.", "The magnetic orders were compared without spin–orbit coupling, which is strong on Ir, and can change which is lowest.", "r²SCAN can choose the wrong magnetic order, or give one to a crystal that really has none."], "caution": "Some of these results are doubtful; see the notes after them.", "structure": {"cell": {"a": 5.586, "b": 5.924, "c": 9.691, "beta": 123.44}, "sites": [["Na", "2a", 0, 0, 0], ["La", "4e", 0.2293, 0.0663, 0.744], ["Ir", "2d", 0.5, 0, 0.5], ["O", "4e", 0.1552, 0.1763, 0.449], ["O", "4e", 0.2806, 0.7247, 0.4441], ["O", "4e", 0.3666, 0.0398, 0.2635]], "relaxed_in": "r²SCAN", "starting_structure": "a measured one from the Crystallography Open Database"}, "values": {"conductivity_W_per_m_K": 1.7, "conductivity_by_axis_W_per_m_K": {"a": 1.6, "b": 1.7, "c": 1.7}, "principal_conductivities_W_per_m_K": [1.6, 1.7, 1.9], "isotopically_pure_conductivity_W_per_m_K": 1.7, "conductivity_in_100_nm_grains_W_per_m_K": 1.5, "conductivity_by_axis_within_one_100_nm_grain_W_per_m_K": {"a": 1.4, "b": 1.5, "c": 1.4}, "frequency_below_which_heat_is_carried_in_100_nm_grains_cm-1": {"50%": 55, "90%": 180}, "percent_of_heat_by_the_lowest_three_branches_in_100_nm_grains": 69, "lattice_thermal_diffusivity_mm2_per_s": 0.59, "isochoric_heat_capacity_MJ_per_m3_K": 2.93, "heat_carriers": {"median_free_path_nm": 12, "median_speed_km_per_s": 2.5, "median_lifetime_ps": 5.0, "percent_of_heat_capacity_that_carries_half_the_heat": 0.55}, "frequency_below_which_heat_is_carried_cm-1": {"50%": 49, "90%": 145}, "percent_of_heat_by_frequency_cm-1": {"0 to 50": 51, "50 to 100": 34, "100 to 150": 6, "150 to 200": 1, "200 to 250": 1, "250 to 300": 1, "300 to 350": 1, "350 to 400": 1, "over 400": 4}, "percent_of_heat_by_branch": {"1": 24, "2": 26, "3": 24, "4": 5, "5": 2, "6": 1, "7 to 60": 17}, "modes_that_carry_the_most_heat": [{"branch": 2, "at": "q = (0, 1/7, 0)", "equivalent_wavevectors": 2, "frequency_cm-1": 24, "speed_km_per_s": 3.0, "lifetime_ps": 26, "percent_of_heat": 3.5}, {"branch": 3, "at": "q = (1/9, 0, 0)", "equivalent_wavevectors": 2, "frequency_cm-1": 41, "speed_km_per_s": 4.9, "lifetime_ps": 9.8, "percent_of_heat": 3.1}, {"branch": 3, "at": "q = (0, 1/7, 1/5)", "equivalent_wavevectors": 4, "frequency_cm-1": 57, "speed_km_per_s": 4.5, "lifetime_ps": 6.3, "percent_of_heat": 3.1}, {"branch": 3, "at": "q = (0, 0, 1/5)", "equivalent_wavevectors": 2, "frequency_cm-1": 44, "speed_km_per_s": 5.0, "lifetime_ps": 8.4, "percent_of_heat": 2.9}, {"branch": 3, "at": "q = (1/9, 0, −1/5)", "equivalent_wavevectors": 2, "frequency_cm-1": 36, "speed_km_per_s": 4.5, "lifetime_ps": 11, "percent_of_heat": 2.8}, {"branch": 3, "at": "q = (0, 1/7, 0)", "equivalent_wavevectors": 2, "frequency_cm-1": 36, "speed_km_per_s": 4.2, "lifetime_ps": 10, "percent_of_heat": 2.7}, {"branch": 3, "at": "q = (1/9, 1/7, −1/5)", "equivalent_wavevectors": 4, "frequency_cm-1": 55, "speed_km_per_s": 4.4, "lifetime_ps": 5.4, "percent_of_heat": 2.5}, {"branch": 2, "at": "q = (0, 0, 1/5)", "equivalent_wavevectors": 2, "frequency_cm-1": 24, "speed_km_per_s": 2.9, "lifetime_ps": 21, "percent_of_heat": 2.4}], "heat_capacity_weighted_anharmonic_linewidth_percent_of_frequency": 5.9, "cubic_forces_at_classical_thermal_displacements_percent_of_harmonic": 24, "four_phonon_percent_of_heat_carrying_phonons_scattering": 9, "tunnelling_percent_of_conductivity": 25}, "ground_state": {"method": "r²SCAN", "program": "dft", "energy_above_hull_meV_per_atom": 0, "magnetic_order": "antiferromagnetic"}, "notes_on_the_results": {"notes": ["The direction of the lowest principal value lies 22° from a.", "The forces are those of the antiferromagnetic state that was calculated, at 0 K. Its spins then have less symmetry than the crystal, so the fit averages the force constants over their domains, and misses the harmonic forces by 1.0%. Heat that the spins carry is left out, and so is their scattering of phonons. That scattering would lower the lattice's part, above all where the spins are disordered. In our test at 300 K, MnF₂, MnO and MnTe, and NiO and Fe₂O₃ with a U, came out at 0.7 to 1.4 times their measured conductivities, but Cr₂O₃ at 3.4 times.", "The conductivity would be 8% higher without four-phonon scattering, and unchanged in the relaxation-time approximation.", "Our own correction for the longest sound waves, which phono3py's mesh samples poorly, gives 13% of the conductivity.", "The grains' walls are taken to scatter every phonon. The conductivity in grains includes 0.44 W/(m K) of tunnelling, which was calculated again with the walls' scattering added to the modes' widths. The values by axis within one grain include tunnelling.", "Tunnelling isn't calculated again for the mean values without four-phonon scattering and with one isotope of each element, but is held at 0.43 W/(m K).", "By the fitted force constants, the lowest optical mode at Γ is 73 cm⁻¹, with 65% of its kinetic energy on La, 24% on Ir and 11% on O; and the lowest mode of the waves that double the cell, at q = (0, 0, 1/2), is 49 cm⁻¹, moving the atoms mostly along a, with 54% of its kinetic energy on La, 29% on Ir and 14% on O. A mode can be low because its atoms are heavy, so these shares needn't show which atom is held most loosely.", "At 600 K its phonons are strongly damped. Heat then also shifts their frequencies, which is left out, and can change the value by a third or more.", "A separate calculation of its harmonic spectrum, by frozen waves, found no imaginary mode at its own wavevectors.", "The remaining notes are on the crystal's structure and ground state.", "Without a U, the gap in r²SCAN of a compound with moments on an open d shell can be several times too narrow.", "By the formula's charges, its Ir has four 5d electrons, and in an octahedron spin–orbit coupling usually leaves such an ion with no moment (J = 0). So the real crystal may well have no moments on Ir, and no order of them. In our tests K₂OsBr₆ and Ba₂YIrO₆ kept their moments even with the coupling, though both are really non-magnetic (Warzanowski et al., doi:10.1103/PhysRevB.108.125120, 2023; and Hammerath et al., arXiv:1707.06027, 2017)."]}, "run_times": {"this_property": ["Drawing of randomly displaced supercells: 3 s on 4 vCPUs (AMD EPYC).", "r²SCAN single point, 38 runs (spin-polarised): from 2.2 min (120 atoms, 12 k-points) to 19 min (200 atoms, 12 k-points) on 16 vCPUs (AMD EPYC), summing to 4.3 h.", "r²SCAN single point, 2 runs (200 atoms, 30 k-points, spin-polarised): 12 min each on 32 vCPUs (AMD EPYC).", "PBEsol+U single point, 2 runs (40 atoms, 16 k-points, spin-polarised): 43 to 44 s each on 4 vCPUs (AMD EPYC).", "PBEsol+U single point, 2 runs (40 atoms, spin-polarised): 78 s (84 k-points) and 88 s (96 k-points) on 16 vCPUs (AMD EPYC).", "PBEsol+U search for the lowest filling of the orbitals (40 atoms, 6 k-points, spin-polarised, light settings): 2.4 min on 4 vCPUs (AMD EPYC).", "PBEsol+U relaxation (40 atoms, 36 k-points, spin-polarised, 7 steps): 46 s on 16 vCPUs (AMD EPYC).", "PBEsol+U single point with band energies, 2 runs (40 atoms, 84 k-points, spin-polarised): 1.9 min (bands at 29 k-points) and 3.4 min (bands at 110 k-points) on 16 vCPUs (AMD EPYC).", "PBEsol+U DFPT permittivity and Born charges with their ground state (40 atoms, 84 k-points, further k-points of its own for the field's response, spin-polarised): 9.1 min on 16 vCPUs (AMD EPYC).", "phono3py and FourPhonon, phonon Boltzmann transport with three-phonon scattering and randomly sampled four-phonon processes, after a fit of force constants to given forces (20 atoms, 315 three-phonon q-points): 5.5 min on 16 vCPUs (AMD EPYC).", "Together these used 88 vCPU-hours."]}}